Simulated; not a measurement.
{"formula": "K3Zr(SO4)F5·H2O", "space_group": "P2_1/c", "property": "relaxed structure and formation energy", "method": {"name": "r²SCAN", "program": "dft", "known_error": "On oxides and halides in our tests, it missed measured formation enthalpies by 0.07 eV per atom and volumes by 1% on average. Its competing phases and elements may have used any of our builds. Put on one zero, their energies agreed within 0.13 meV per atom in nine of ten, but about one magnetic run in fifty ended in another state."}, "notes": ["The hull is built from a list of measured and predicted phases of these elements, in the same method. Most of those were relaxed by a learned potential and then loosely by DFT, which in a few left the potential's cell as it was.", "In our tests the cohesive energies of 22 transition metals missed by 0.4 eV per atom on average, and a compound carries its elements' errors in proportion.", "A label such as K1 counts that element's sites, in the structure's order.", "Our list of phases has no other structure of this formula, so none was compared.", "The gap in r²SCAN is typically 20 to 30% too narrow, by our tests."], "values": {"formation_energy_eV_per_atom": -2.608, "energy_above_hull_meV_per_atom": 2, "cohesive_energy_eV_per_atom": 4.64, "band_gap_eV": 5.99, "gap_is_direct": true, "least_direct_gap_eV": 5.99, "density_g_per_cm3": 2.85, "volume_Å3_per_atom": 14.3, "magnetic_order": "none", "dimensions_of_bonding": 3, "is_polar": false, "nearest_neighbours_Å": {"H–O": 0.97, "S–O": 1.46, "H–F": 1.81, "Zr–F": 2.01, "K–F": 2.57}, "neighbours": {"K1": "5 F at 2.72 to 2.95 Å and 4 O at 2.85 to 2.93 Å", "K2": "5 F at 2.66 to 2.81 Å and 3 O (1 at 2.82, 1 at 2.88 and 1 at 3.06 Å) [1 more O at 3.53 Å]", "K3": "4 F (3 at 2.57 to 2.88 and 1 at 3.42 Å) and 5 O at 2.69 to 2.96 Å", "Zr": "5 F (1 at 2.01, 2 at 2.03 and 2 at 2.04 Å) and 2 O at 2.26 and 2.34 Å", "H1": "1 O at 0.97 Å, facing 1 F at 1.81 Å (O–H···F 158°)", "H2": "1 O at 0.97 Å, facing 1 O at 1.97 Å (O–H···O 173°)", "S": "4 O (2 at 1.46, 1 at 1.51 and 1 at 1.52 Å)", "O1": "1 S at 1.51 Å, 1 Zr at 2.34 Å (S–O–Zr 97°) and 2 K at 2.93 and 2.94 Å", "O2 and O4": "1 S at 1.46 Å and 3 K at 2.69 to 2.96 Å", "O3": "1 S at 1.52 Å, 1 Zr at 2.26 Å (S–O–Zr 100°) and 1 K at 2.76 Å", "O5": "2 H at 0.97 Å (104° apart) and 3 K (1 at 2.86, 1 at 2.90 and 1 at 3.06 Å)", "F1": "1 Zr at 2.01 Å and 3 K (1 at 2.71, 1 at 2.81 and 1 at 3.42 Å)", "F2, F3 and F5": "1 Zr at 2.03 to 2.04 Å and 3 K at 2.57 to 2.95 Å", "F4": "1 H at 1.81 Å (bonded to another atom), 1 Zr at 2.04 Å and 2 K at 2.81 and 2.85 Å"}, "shortest_distances_of_other_pairs_Å": {"K–S": 3.36, "K–Zr": 3.83, "K–K": 3.86}, "lowest_mixture_of_other_formulas": [{"formula": "KZrF5", "space_group": "P-1", "share_of_atoms": 0.412, "formation_energy_eV_per_atom": -3.844, "structure_is_from": "the Materials Project"}, {"formula": "K2SO4", "space_group": "Pnma", "share_of_atoms": 0.412, "formation_energy_eV_per_atom": -2.047, "structure_is_from": "the Materials Project"}, {"formula": "H2O", "space_group": "Cmc2_1", "share_of_atoms": 0.176, "formation_energy_eV_per_atom": -1.045, "structure_is_from": "the Materials Project"}], "energy_above_that_mixture_meV_per_atom": 2}, "measured": ["Measured at an unlisted temperature: a = 6.738 Å, b = 16.845 Å, c = 10.958 Å and β = 127.50° (Zhurnal Strukturnoi Khimii 30, 182, 1989; COD 1541179). The relaxed volume is 1.5% smaller. In the measured cell, the relaxed fractional coordinates put every atom but H within 0.07 Å of its measured place, and every H within 0.75 Å. A measured place of H is often rough, above all where it was found with X-rays, which hardly see H and put it too near the atom that it is bonded to.", "Measured: volume 14.51 Å³/atom (diffraction)."], "structure": {"cell": {"a": 6.69, "b": 16.689, "c": 10.967, "beta": 127.45}, "sites": [["K", "4e", 0.0652, 0.1182, 0.4694], ["K", "4e", 0.2934, 0.1625, 0.1847], ["K", "4e", 0.4157, 0.6168, 0.5451], ["Zr", "4e", 0.2247, 0.6937, 0.801], ["H", "4e", 0.4033, 0.5515, 0.0648], ["H", "4e", 0.4814, 0.5091, 0.8036], ["S", "4e", 0.0255, 0.039, 0.829], ["O", "4e", 0.04, 0.0923, 0.7238], ["O", "4e", 0.0452, 0.0428, 0.2286], ["O", "4e", 0.1842, 0.5793, 0.677], ["O", "4e", 0.26, 0.0421, 0.9853], ["O", "4e", 0.3659, 0.5211, 0.1244], ["F", "4e", 0.0996, 0.222, 0.9035], ["F", "4e", 0.1144, 0.7397, 0.9227], ["F", "4e", 0.3016, 0.6884, 0.3027], ["F", "4e", 0.4866, 0.6377, 0.0037], ["F", "4e", 0.4889, 0.192, 0.7172]], "relaxed_in": "r²SCAN", "before_relaxation": {"source": "a calculated one from the Materials Project", "space_group": "P2_1/c", "cell": {"a": 6.867, "b": 16.98, "c": 11.122, "beta": 126.78}, "sites": [["K", "4e", 0.0811, 0.1178, 0.4687], ["K", "4e", 0.2831, 0.1673, 0.1771], ["K", "4e", 0.4172, 0.615, 0.5428], ["Zr", "4e", 0.2228, 0.6926, 0.8016], ["H", "4e", 0.3834, 0.5597, 0.0761], ["H", "4e", 0.4962, 0.5032, 0.7994], ["S", "4e", 0.0193, 0.039, 0.8269], ["O", "4e", 0.0333, 0.092, 0.7217], ["O", "4e", 0.0503, 0.0418, 0.2292], ["O", "4e", 0.1852, 0.5796, 0.6778], ["O", "4e", 0.2484, 0.0424, 0.9793], ["O", "4e", 0.3548, 0.5283, 0.1384], ["F", "4e", 0.093, 0.2228, 0.9003], ["F", "4e", 0.103, 0.7389, 0.9177], ["F", "4e", 0.3024, 0.6902, 0.3046], ["F", "4e", 0.4776, 0.641, 0.0091], ["F", "4e", 0.4937, 0.1897, 0.7179]]}}, "notes_on_the_results": {"notes": ["DFT reaches this structure both by itself and after a learned potential has taken the relaxation's first steps. No distortion of lower symmetry was looked for, except any that an order of spins or orbitals brings, so the crystal may be unstable against one.", "Through its 2 O and 5 F, Zr shares an edge with 1 S. Through its 4 O, S shares an edge with 1 Zr. That count leaves out K.", "The formation energy is relative to bcc K, ω-Zr (lower in r²SCAN than its usual form), H₂ molecules, orthorhombic S₈, O₂ molecules and F₂ molecules.", "The relaxed crystal is itself among the listed phases, one from the Materials Project, and the Materials Project or the COD lists a sample in its space group.", "No moments survive from a start with parallel spins.", "The band gap is direct, at Γ."]}, "run_times": {"relaxation_and_ground_state": ["The learned potential PET-MAD, first guess at the structure, which DFT may not use (68 atoms): 24 s on 4 vCPUs (AMD EPYC).", "r²SCAN single point, 3 runs (68 atoms): from 15 s (48 k-points) to 29 s (12 k-points, spin-polarised) on 16 vCPUs, summing to 72 s.", "r²SCAN relaxation, 2 runs (68 atoms): 14 s (6 k-points, 7 steps) and 24 s (12 k-points, 6 steps) on 16 vCPUs.", "r²SCAN single point with band energies, 2 runs (68 atoms, 12 k-points): 25 s (bands at 48 k-points) and 32 s (bands at 21 k-points) on 16 vCPUs.", "Together these used 46 vCPU-minutes."]}}